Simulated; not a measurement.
{"formula": "La2PdAg", "space_group": "P2_1/m", "property": "relaxed structure and formation energy", "method": {"name": "r²SCAN", "program": "dft", "known_error": "On alloys and other crystals with few anions or none in our tests, it missed measured formation enthalpies by 0.05 eV per atom and volumes by 1.5% on average. Its competing phases and elements may have used any of our builds. Put on one zero, their energies agreed within 0.13 meV per atom in nine of ten, but about one magnetic run in fifty ended in another state."}, "notes": ["A learned potential took the relaxation's first steps, and DFT finished it. No distortion of lower symmetry was looked for, except any that an order of spins or orbitals brings, so the crystal may be unstable against one.", "The hull is built from a list of measured and predicted phases of these elements, in the same method. Most of those were relaxed by a learned potential and then loosely by DFT, which in a few left the potential's cell as it was.", "In our tests the cohesive energies of 22 transition metals missed by 0.4 eV per atom on average, and a compound carries its elements' errors in proportion.", "The states at the Fermi level are averaged over about 0.1 eV.", "A label such as La1 counts that element's sites, in the structure's order.", "The formation energy is relative to double hcp La, fcc Pd (ferromagnetic in r²SCAN, unlike the real metal; the moments lower that metal by about 10 meV per Pd atom) and fcc Ag."], "structure": {"cell": {"a": 6.114, "b": 4.773, "c": 8.022, "beta": 111.79}, "sites": [["La", "2e", 0.2194, 0.25, 0.433], ["La", "2e", 0.2411, 0.25, 0.925], ["Pd", "2e", 0.6597, 0.25, 0.2944], ["Ag", "2e", 0.6731, 0.25, 0.7918]], "relaxed_in": "r²SCAN", "before_relaxation": {"source": "a calculated one from the Alexandria database", "space_group": "P2_1/m", "cell": {"a": 6.036, "b": 4.841, "c": 7.98, "beta": 110.05}, "sites": [["La", "2e", 0.2163, 0.25, 0.4348], ["La", "2e", 0.2364, 0.25, 0.9285], ["Pd", "2e", 0.6608, 0.25, 0.2932], ["Ag", "2e", 0.6699, 0.25, 0.788]]}}, "values": {"formation_energy_eV_per_atom": -0.539, "energy_above_hull_meV_per_atom": 17, "cohesive_energy_eV_per_atom": 4.25, "band_gap_eV": 0.0, "states_at_fermi_level_per_eV_per_atom": 0.92, "unenhanced_sommerfeld_coefficient_mJ_per_K2_per_mol_of_atoms": 2.17, "density_g_per_cm3": 7.52, "volume_Å3_per_atom": 27.17, "magnetic_order": "none", "dimensions_of_bonding": 3, "is_polar": false, "nearest_neighbours_Å": {"Pd–Ag": 3.04, "La–Pd": 3.11}, "neighbours": {"La1": "4 Pd (2 at 3.13, 1 at 3.18 and 1 at 3.27 Å), 3 Ag (1 at 3.17 and 2 at 3.20 Å) and 8 La at 3.90 to 4.13 Å", "La2": "3 Pd (1 at 3.11 and 2 at 3.15 Å), 4 Ag (3 at 3.20 and 1 at 3.23 Å) and 5 La (2 at 3.79, 1 at 3.90 and 2 at 3.98 Å)", "Pd": "2 Ag at 3.04 Å and 7 La at 3.11 to 3.27 Å", "Ag": "2 Pd at 3.04 Å and 7 La (1 at 3.17, 5 at 3.20 and 1 at 3.23 Å)"}, "lowest_mixture_of_other_formulas": [{"formula": "LaPd", "space_group": "Cmcm", "share_of_atoms": 0.5, "formation_energy_eV_per_atom": -0.844, "structure_is_from": "the Materials Project"}, {"formula": "LaAg", "space_group": "Pnma", "share_of_atoms": 0.5, "formation_energy_eV_per_atom": -0.268, "structure_is_by_analogy": true}], "energy_above_that_mixture_meV_per_atom": 17}, "notes_on_the_results": {"notes": ["Another structure of this formula, one built by analogy with a form of La₂CoAg, in space group P2_1/m too but with its atoms arranged differently, lies 10 meV per atom below the crystal. That structure has a formation energy of −0.549 eV per atom and 27.3 Å³ per atom, and is listed with 8 atoms in its primitive cell. On its own mesh of k-points, that structure's gap is zero in r²SCAN.", "The relaxed crystal is itself among the listed phases, one from Alexandria.", "No lower state came from starting with parallel or opposed spins."]}, "run_times": {"relaxation_and_ground_state": ["The learned potential PET-MAD, first guess at the structure, which DFT may not use (8 atoms): 12 s on 4 vCPUs (AMD EPYC).", "r²SCAN single point, 15 runs (8 atoms): from 15 s (150 k-points, light settings) to 88 s (150 k-points, spin-polarised, light settings) on 4 vCPUs, summing to 11 min.", "r²SCAN single point, 3 runs: from 11 s (8 atoms, 420 k-points) to 22 s (16 atoms, 80 k-points, spin-polarised, light settings) on 16 vCPUs, summing to 52 s.", "r²SCAN relaxation (8 atoms, 200 k-points, 7 steps): 28 s on 16 vCPUs (AMD EPYC).", "r²SCAN single point with band energies (8 atoms, 210 k-points, bands at 311 k-points): 15 s on 16 vCPUs (AMD EPYC).", "Together these used 68 vCPU-minutes."]}}